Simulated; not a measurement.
{"formula": "Rb2UNp2S6", "space_group": "C2/m", "property": "Mössbauer parameters", "of": {"nucleus": "237Np"}, "method": {"name": "r²SCAN+rVV10", "program": "dft", "known_error": "In our tests its isomer shifts missed 6 measured ones by 6 mm/s on average, of a range of 92."}, "notes": ["The parameters are for atoms at rest. They are calculated with harder PAW data than usual. Velocities are for the γ ray of 59.54 keV. The coupling is eQVzz, for the ground level's tabulated quadrupole moment Q of +3886 mb (Stone, IAEA, INDC(NDS)-0833, 2021).", "The isomer shift is against NpAl₂, from the density at the nucleus by a straight line that is fitted to the measured shifts of 6 sites. So few sites, of which only one is in a metal, make the known error itself unsure. The one of Np(VI) was missed by 16 mm/s when it was left out of the fit. We haven't compared this nucleus's calculated couplings with measured ones.", "Spin–orbit coupling is left out, which can move the gradients at and beside U and Np. In our tests it moved some heavy elements' by next to nothing, and Bi's in Bi₂Se₃ by over half.", "The gradients are those of the magnetic state, whose order, uneven filling of the orbitals or slight distortion can give a site a gradient or an asymmetry that the structure's symmetry forbids.", "A range runs over a site's atoms, which the magnetic state makes differ.", "The remaining notes are on the crystal's structure and ground state.", "A partly filled 5f shell has several states in r²SCAN, and a calculation can end in one that is up to 0.1 eV per atom above the lowest, with another gap and another ranking of the magnetic orders.", "The ground state's moments on uranium and neptunium are the spins alone, without the orbital moments that spin–orbit coupling brings. The real moments on uranium and neptunium, and their order, may be quite different, or they may vanish.", "r²SCAN puts the filled 5f levels of uranium and neptunium too high and the empty ones too low, so the real gap may be much wider than r²SCAN's.", "r²SCAN+rVV10 can choose the wrong magnetic order, or give one to a crystal that really has none."], "caution": "The crystal's structure or ground state is in some doubt; see the notes after the results.", "values": {"sites": {"Np": {"isomer_shift_mm_per_s": {"from": 21, "to": 23}, "quadrupole_coupling_mm_per_s": null}}}, "structure": {"cell": {"a": 7.115, "b": 12.337, "c": 8.063, "beta": 107.23}, "sites": [["Rb", "4g", 0, 0.1687, 0], ["U", "2c", 0, 0, 0.5], ["Np", "4h", 0, 0.3331, 0.5], ["S", "4i", 0.2567, 0, 0.311], ["S", "8j", 0.2255, 0.1643, 0.6901]], "relaxed_in": "r²SCAN+rVV10", "starting_structure": "a calculated one from the Alexandria database"}, "ground_state": {"method": "r²SCAN+rVV10", "program": "dft", "energy_above_hull_meV_per_atom": 25, "magnetic_order": "ferrimagnetic", "kind_of_order_is_decided_in_this_method": false}, "notes_on_the_results": {"notes": ["At Np the calculation gives a quadrupole coupling eQVzz of +33.95 to +35.54 mm/s, from Vzz = +17.3 to +18.2 and η = 0.21 to 0.26, with Vzz in 10²¹ V/m².", "No quadrupole coupling is given as a value, since the f shell may be partly filled, and this calculation can't be relied on for which of its orbitals are filled.", "No hyperfine field is given, since at Np it usually comes mostly from the 5f electrons' orbital moment, which needs spin–orbit coupling.", "The remaining notes are on the crystal's structure and ground state.", "The magnetic order is undecided, since most of the net moment is that of U spins, alone or in chains or layers, on which the other spins' couplings largely cancel, and no order was obtained that differs only in that these alternate."]}, "run_times": {"this_property": ["r²SCAN+rVV10 single point with electric field gradients (11 atoms, 108 k-points, spin-polarised, 800 eV cutoff): 15 min on 16 vCPUs (AMD EPYC)."]}}